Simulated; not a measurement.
{"property": "charge levels of a point defect", "host": "zinc-blende AlAs", "formula": "AlAs", "space_group": "F-43m", "defect": "Si on a site of Al", "symbol": "Si_Al", "method": "The defects' values and the gaps are calculated by DFT, and not measured. The main ones are the hybrid HSE06's, with r²SCAN's beside them where those were obtained. The program is the DFT code (and for some runs version 0.2.0), a plane-wave PAW code, at 420 eV, with one mean-value k-point in each supercell. In every functional the cell is held at r²SCAN's lattice, and the host's sites and the distances between them are r²SCAN's. At each charge r²SCAN relaxed many starts in the small cell (sites, bonds made or broken, spins and random moves), and the best of those in the main cell. HSE06 then relaxed the best few at the charges that might be stable, with further starts where a carrier might settle on one atom. In the main cell the lowest states' energies add r²SCAN's change from that k-point to a 2×2×2 mesh. Charged cells have Kumagai and Oba's correction (Phys. Rev. B 89, 195205), by our own code, with the static permittivity. Band edges are the perfect crystal's in the same functional, a hybrid's from a coarse mesh plus r²SCAN's change to a fine one, and they aren't shifted to the measured gap. As a check of the size, r²SCAN's lowest structures were relaxed again in the large cell. There is no spin–orbit coupling, dispersion term or vibrational energy. Each run's spin is collinear and fixed. Open shells with no net spin were tried only on dangling bonds in a covalent crystal, or where some moments had turned over by themselves. Holes on separate anions were mostly tried only with parallel spins, so their net spin is undecided.", "known_error": "Against 60 measured levels of pairs, most of them in Si and none a deep one in an oxide, this method's HSE06 missed by 0.09 eV on average and by at most 0.42, so close levels or spins may be in the wrong order, and 14 of the 60 came out metastable or at or beyond a band's edge. Against 18 measured binding energies HSE06 missed by 0.21 eV on average and by at most 0.74, nearly always binding too strongly. Other functionals' values weren't checked against measurements. Levels in wide-gap oxides and nitrides are probably less sure, since they move with the share of exact exchange. The large cell moved about 95% of r²SCAN's levels and bindings by 0.09 eV or less, though it tends to move a layered host's further. Searching 61 defects again, with three times the random moves, found a lower state in HSE06 for 5 of them, by 0.2 to 0.5 eV, and at 7 of 183 stable charges.", "definitions": "Each charge has the lowest sites, shape and spin that were found for it, so a level may join states on unlike sites. Levels are thermodynamic. Stable charges, structures and unlabelled values are HSE06's. A level at or just beyond an edge is of a localised state, and may lie inside the real gap, above all where HSE06's is too narrow. Another functional's values are for the same charges, from its own valence band, and may lie outside its own gap. They're left out where no such state was obtained in it, or its lowest isn't counted. A state isn't counted if a carrier has over 30% of its weight spread on the far half of the atoms, so shallow, hydrogen-like levels are missing, and such a donor or acceptor shows as charged across the gap. Nor is one in which the host breaks down at an extreme charge, by joining its anions with more holes than the parts bring or by further atoms leaving their sites, though most that have a milder charge's shape do count, as do most pairs with v_O at +2. Such states weren't searched in full. A state's energy is its cell's less the perfect cell's, with its electrons exchanged at the valence band's top and no reservoir for its atoms. Its nearest atoms are in Å from its middle. An atom's moment is the spin in its share of the cell, which can be a neighbour's dangling bond's. A small v is a vacancy.", "notes_with_values_in_HSE06_unless_they_name_another_method": [], "band_gap_eV": {"HSE06": 2.09, "r2SCAN": 1.82}, "stable_charges_in_HSE06": [1], "charge_transition_levels": [], "levels_at_or_just_beyond_an_edge_in_HSE06": [{"transition": "(+1/-1)", "above_valence_band_eV": {"HSE06": 2.14, "r2SCAN": 1.92, "r2SCAN_in_the_large_cell": 1.92}, "below_conduction_band_in_HSE06_eV": -0.05}], "states": [{"method": "HSE06", "charge": 1, "stable_for_fermi_levels_eV": [0.0, 2.09], "net_spin_μB": 0, "structure": "One Si lies on a 4-fold site of Al, with 4 As at 2.39 Å.", "energy_eV": {"HSE06": -98.213}, "of_which_Kumagai_Oba_correction_eV": 0.118, "nearest_atoms": ["Si 0.00 0.00 0.00", "As 1.38 -1.38 -1.38", "As -1.38 -1.38 1.38", "As 1.38 1.38 1.38", "As -1.38 1.38 -1.38"]}, {"method": "HSE06, with r²SCAN's change to the finer mesh in its energy", "charge": -1, "stable_for_fermi_levels_eV": null, "net_spin_μB": 0, "structure": "One Si lies between the sites, with 3 As at 2.40 Å and 3 Al at 2.95 to 2.96 Å. A 4-fold site of Al is empty, 1.39 Å from the Si.", "energy_eV": {"HSE06": -93.935}, "of_which_Kumagai_Oba_correction_eV": 0.107}], "search": {"charges_tried": [-3, -2, -1, 0, 1, 2, 3], "r2SCAN_relaxations_in_the_small_cell": 346, "r2SCAN_relaxations_in_the_main_cell": 17, "HSE06_relaxations": 4}, "host_crystal": {"lattice": "relaxed in r²SCAN", "primitive_cell_Å": ["2.8390 -2.8390 0.0000", "-2.8390 0.0000 -2.8389", "2.8390 2.8390 0.0000"], "atoms_Å": ["Al 0.0000 0.0000 0.0000", "As 1.4195 -1.4195 -1.4195"], "static_permittivity_in_r2SCAN_xx_yy_zz": [10.2, 10.2, 10.2], "supercells": {"small": {"atoms": 64, "nearest_image_Å": 11.4}, "main": {"atoms": 216, "nearest_image_Å": 17.0, "matrix": [[-3, -6, -3], [-3, 0, 3], [-3, 0, -3]], "k_point": [0.23, -0.23, -0.25]}, "large": {"atoms": 512, "nearest_image_Å": 22.7}}}, "run_times": ["search of many r²SCAN relaxations, four at a time, in the small cell, 7 runs (64 atoms): 328 to 2,061 s each on 16 vCPUs (AMD EPYC).", "r²SCAN relaxation, in the main cell, 18 runs: 5 to 15 s each on one H100.", "HSE06 band edges, in the primitive cell (2 atoms): 7 s on 32 vCPUs (AMD EPYC).", "r²SCAN band edges, in the primitive cell, 2 runs (2 atoms): 5 to 24 s each on 32 vCPUs (AMD EPYC).", "HSE06 relaxation, in the main cell, 5 runs: 11 to 2,740 s each on one H100.", "r²SCAN single point, in the main cell on 2×2×2 k-points, 7 runs: 8 to 16 s each on one H100.", "r²SCAN single point, in the main cell, 2 runs: 4 s each on one H100.", "r²SCAN relaxation, in the large cell, 3 runs: 11 to 14 s each on one H100."]}